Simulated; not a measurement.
{"material": "amorphous SiO₂/largely crystalline HfO₂ with an oxide layer of Ba", "family": "dipole layers between amorphous silica and largely crystalline hafnia", "design": {"dopant": "Ba", "codopant": null, "share": 50}, "added_cations_1e14_per_cm2": {"Ba": 7.26}, "method": "Learned potentials made this structure. NEP89 quenched the two films, and PET-MAD relaxed them, and then, with every mass set to 25 u, melted the middle of the stack at 5000 K, held it at 3200 K for 4.5 ps, cooled it to 1400 K in 9 ps and then to 100 K, and relaxed it. r²SCAN at 500 eV (PAW, Γ point, dipole correction) then relaxed it for up to 12 steps, towards 0.12 eV/Å. Atoms tagged 0 stayed where the potentials put them, and those tagged 2 moved as one body. The undoped stacks' and crystalline oxides' values were calculated beforehand in the DFT code, with the same PAW files. A threshold shift is the vacuum step of a blank, which is the same stack with a layer of HfO₂, less this stack's.", "check_against_measurements": "This method missed its check: for six elements, differences between mean shifts were 0.32 V off, where 0.25 was allowed and predicting no change gives 0.44. That supports a large change's direction, and not its size. The other quantities are unchecked. No measured shift was compared for Ba.", "limits": "There is no silicon channel, gate metal or fixed charge, and the layer was put at the interface by hand. The potentials have no explicit long-range electrostatics. PET-MAD's energies favour large dipoles more than r²SCAN's do, so it probably exaggerates differences between layers. The slab's free faces can set its gap. The melt's height is fixed by an assumed volume for each oxide, which the added thickness mostly repeats.", "note": "This is one small glass. Its step scatters from glass to glass by 0.6 to 1.2 V, depending on the layer, so only the mean of many is a prediction. A state's shares are as the DFT code divides it among the atoms, and another division would give other shares.", "zero_of_the_shifts": "The blank only adds HfO₂ to HfO₂, which should shift nothing, yet its vacuum step lies 0.26 ± 0.05 V from that of the stack with no layer, for an unknown cause. So the zero of these shifts is unsure by about that much, and those from the blank were mostly more negative than the measured ones.", "threshold_shift_of_all_cells_V": {"mean": -1.329, "standard_error": 0.079, "cells": 126, "mean_from_the_stack_with_no_layer": -1.066}, "r2SCAN": {"vacuum_step_hafnia_less_silica_eV": -0.964, "slab_gap_eV": 3.834, "highest_filled_state_shares": {"O": 0.94, "Si": 0.0, "Hf": 0.04, "Ba": 0.02}, "lowest_empty_state_shares": {"O": 0.4, "Si": 0.0, "Hf": 0.6, "Ba": 0.0}, "threshold_shift_V": -0.537, "largest_force_left_eV_per_angstrom": 0.112, "dopants": {"Ba": {"effective_coordination_number": 5.98, "oxygen_bond_angstrom": 2.735, "share_of_its_oxygens_on_Si": 0.58, "share_of_its_oxygens_on_Hf": 0.55}}, "Si_O_Si_bridges": 41, "oxygens_on_one_Si": 14, "O_O_bonds": 0}, "structure_from_the_learned_potentials": {"cell_angstrom": [10.5, 10.5, 30.0], "elements": "O Si O O O O Si O O O Si O O O Si O O Si O Si O Si O O O Si O Si Si O Si Si O O O O Si O O O O O Si O O O O O Si Si Si Si O O O O O O O O Si O O Si Si Si O O Si O Si O O Hf O Hf Hf Hf Hf O Hf O Hf Hf O O Hf O Hf O Hf O Hf O O Hf O O O Hf O Hf O O O O O O O O O O Hf O O O O O O O O O O O Hf Hf Hf O Hf O O Hf O O O O Hf O Hf O Hf O O O O Ba O Ba Ba Ba Ba O O Ba Ba Ba O O O O", "tags": "0101000010011010010001010111010000100011110111101101010110111110100100111122112212211212121122221111122122211221212221111222122111121211122221211111111111111111", "positions_angstrom": [[2.121, 7.28, 5.373], [6.258, 8.686, 10.066], [10.264, 1.556, 8.108], [5.221, 3.109, 13.562], [2.691, 8.242, 7.862], [8.355, 8.876, 6.927], [4.831, 10.38, 6.256], [0.05, 10.174, 6.147], [7.246, 0.528, 12.683], [6.27, 8.581, 8.495], [0.687, 0.964, 6.884], [2.291, 9.519, 11.593], [1.492, 2.573, 10.018], [10.127, 7.461, 5.744], [1.238, 8.242, 11.593], [0.096, 8.623, 8.16], [5.405, 4.219, 6.523], [5.385, 5.918, 10.291], [1.073, 3.748, 7.713], [0.381, 2.865, 8.867], [3.674, 9.359, 5.678], [8.794, 2.812, 10.92], [3.021, 3.514, 5.85], [9.359, 1.24, 11.301], [0.8, 4.905, 5.389], [4.742, 3.971, 12.35], [7.876, 2.063, 19.903], [6.002, 10.16, 13.364], [0.868, 6.426, 5.957], [5.836, 4.792, 11.381], [1.425, 3.586, 6.137], [3.498, 0.993, 8.479], [4.831, 1.484, 5.782], [4.603, 10.494, 7.849], [7.421, 9.735, 10.488], [6.742, 6.724, 6.766], [9.913, 8.779, 6.697], [4.023, 2.496, 8.081], [3.484, 0.724, 10.069], [1.736, 4.828, 11.376], [7.323, 2.074, 10.483], [7.769, 1.122, 17.189], [6.857, 8.356, 7.009], [3.868, 6.383, 10.613], [2.085, 7.132, 12.51], [9.597, 3.489, 9.66], [6.486, 7.125, 10.559], [1.055, 6.288, 7.575], [2.861, 5.933, 11.781], [7.841, 0.815, 18.775], [1.317, 7.613, 8.465], [8.64, 5.52, 15.616], [0.813, 2.128, 5.734], [10.304, 8.408, 12.218], [2.126, 0.716, 7.627], [4.567, 0.076, 12.529], [3.763, 3.235, 11.267], [6.137, 9.443, 6.013], [8.718, 3.809, 12.149], [1.328, 7.526, 10.084], [3.752, 10.084, 11.187], [9.163, 10.378, 19.026], [3.802, 5.249, 12.954], [5.452, 5.758, 7.136], [7.823, 0.658, 11.171], [3.242, 7.932, 6.345], [4.287, 6.706, 6.529], [4.77, 9.024, 10.54], [4.372, 2.923, 6.538], [5.309, 5.519, 8.743], [2.12, 3.187, 11.392], [1.696, 2.61, 12.804], [4.084, 9.544, 15.923], [7.961, 5.686, 19.045], [2.527, 3.399, 22.606], [4.277, 4.813, 23.092], [6.176, 3.222, 20.564], [9.711, 3.334, 20.536], [4.276, 10.06, 23.105], [6.031, 5.925, 22.812], [5.787, 8.814, 20.211], [9.526, 3.395, 22.61], [0.776, 4.811, 23.092], [4.611, 5.867, 19.315], [2.829, 4.759, 18.976], [2.526, 0.673, 22.809], [9.44, 8.905, 20.42], [4.276, 8.686, 24.577], [5.887, 10.186, 16.728], [7.773, 3.438, 24.565], [2.524, 8.863, 20.312], [4.234, 10.034, 20.897], [9.528, 2.144, 24.194], [2.526, 8.647, 22.622], [4.273, 3.441, 24.563], [0.778, 10.059, 23.105], [5.933, 0.462, 14.779], [7.835, 4.562, 20.985], [9.63, 6.631, 14.919], [2.505, 8.879, 16.993], [4.097, 7.485, 20.428], [7.779, 4.811, 23.095], [0.776, 6.245, 24.623], [4.787, 1.729, 17.282], [4.277, 1.002, 24.622], [6.024, 3.401, 22.608], [6.024, 8.648, 22.622], [0.741, 9.563, 21.004], [0.754, 2.163, 20.248], [0.777, 1.001, 24.624], [0.78, 3.44, 24.563], [6.412, 7.033, 19.445], [2.527, 7.392, 24.201], [2.752, 2.351, 18.658], [7.782, 6.245, 24.626], [9.526, 0.668, 22.814], [6.029, 0.673, 22.812], [0.813, 4.596, 20.981], [8.223, 6.007, 17.128], [4.491, 2.149, 20.451], [7.636, 9.489, 21.004], [9.528, 5.923, 22.808], [9.525, 8.644, 22.621], [4.277, 6.246, 24.621], [4.106, 0.777, 19.01], [7.775, 10.058, 23.107], [6.027, 2.149, 24.193], [6.363, 0.114, 19.031], [2.449, 3.369, 20.443], [4.627, 9.211, 18.378], [2.243, 7.204, 16.077], [2.528, 2.15, 24.191], [4.427, 4.632, 20.971], [2.526, 5.925, 22.807], [9.27, 7.134, 19.62], [2.361, 10.345, 18.88], [3.772, 3.572, 17.369], [7.777, 1.0, 24.627], [9.528, 7.391, 24.201], [0.777, 8.686, 24.577], [6.029, 7.394, 24.203], [4.556, 5.449, 17.298], [7.772, 8.685, 24.579], [2.434, 3.414, 16.036], [1.842, 7.855, 18.785], [7.543, 2.713, 14.491], [6.159, 4.407, 18.994], [0.737, 5.904, 17.799], [9.38, 9.09, 15.035], [8.347, 6.419, 12.406], [1.156, 4.893, 14.324], [9.523, 4.148, 15.685], [7.323, 5.376, 14.678], [0.466, 1.54, 17.629], [3.189, 1.252, 14.522], [5.182, 6.99, 15.236], [1.121, 10.053, 16.186], [9.435, 4.248, 18.845], [7.027, 8.762, 16.301], [6.328, 8.612, 13.327]]}, "structure_after_r2SCAN": {"cell_angstrom": [10.5, 10.5, 30.0], "elements": "O Si O O O O Si O O O Si O O O Si O O Si O Si O Si O O O Si O Si Si O Si Si O O O O Si O O O O O Si O O O O O Si Si Si Si O O O O O O O O Si O O Si Si Si O O Si O Si O O Hf O Hf Hf Hf Hf O Hf O Hf Hf O O Hf O Hf O Hf O Hf O O Hf O O O Hf O Hf O O O O O O O O O O Hf O O O O O O O O O O O Hf Hf Hf O Hf O O Hf O O O O Hf O Hf O Hf O O O O Ba O Ba Ba Ba Ba O O Ba Ba Ba O O O O", "tags": "0101000010011010010001010111010000100011110111101101010110111110100100111122112212211212121122221111122122211221212221111222122111121211122221211111111111111111", "positions_angstrom": [[2.121, 7.28, 5.373], [6.213, 8.685, 10.064], [10.264, 1.556, 8.108], [5.162, 3.045, 13.514], [2.691, 8.242, 7.862], [8.355, 8.876, 6.927], [4.831, 10.38, 6.256], [0.05, 10.174, 6.147], [7.23, 0.493, 12.696], [6.27, 8.581, 8.495], [0.687, 0.964, 6.884], [2.252, 9.496, 11.589], [1.502, 2.549, 9.982], [10.127, 7.461, 5.744], [1.205, 8.216, 11.584], [0.096, 8.623, 8.16], [5.405, 4.219, 6.523], [5.354, 5.913, 10.29], [1.073, 3.748, 7.713], [0.381, 2.865, 8.867], [3.674, 9.359, 5.678], [8.819, 2.779, 10.949], [3.021, 3.514, 5.85], [9.35, 1.186, 11.277], [0.8, 4.905, 5.389], [4.71, 3.941, 12.321], [7.577, 2.056, 19.768], [5.934, 10.131, 13.307], [0.868, 6.426, 5.957], [5.812, 4.786, 11.377], [1.425, 3.586, 6.137], [3.498, 0.993, 8.479], [4.831, 1.484, 5.782], [4.603, 10.494, 7.849], [7.36, 9.754, 10.476], [6.742, 6.724, 6.766], [9.913, 8.779, 6.697], [4.023, 2.496, 8.081], [3.444, 0.714, 10.056], [1.71, 4.811, 11.323], [7.316, 2.097, 10.533], [7.501, 1.119, 17.072], [6.857, 8.356, 7.009], [3.839, 6.372, 10.605], [2.053, 7.106, 12.494], [9.598, 3.468, 9.676], [6.444, 7.124, 10.551], [1.055, 6.288, 7.575], [2.825, 5.909, 11.761], [7.559, 0.809, 18.657], [1.317, 7.613, 8.465], [8.414, 5.506, 15.5], [0.813, 2.128, 5.734], [10.26, 8.366, 12.188], [2.126, 0.716, 7.627], [4.534, 0.072, 12.465], [3.742, 3.228, 11.218], [6.137, 9.443, 6.013], [8.797, 3.748, 12.203], [1.32, 7.508, 10.075], [3.704, 10.059, 11.153], [8.877, 10.363, 18.903], [3.758, 5.21, 12.927], [5.452, 5.758, 7.136], [7.796, 0.655, 11.179], [3.242, 7.932, 6.345], [4.287, 6.706, 6.529], [4.705, 8.996, 10.485], [4.372, 2.923, 6.538], [5.309, 5.519, 8.743], [2.106, 3.177, 11.353], [1.647, 2.59, 12.745], [3.924, 9.369, 15.74], [7.647, 5.684, 18.89], [2.218, 3.373, 22.456], [3.968, 4.787, 22.942], [5.859, 3.228, 20.416], [9.4, 3.335, 20.386], [3.967, 10.034, 22.956], [5.722, 5.899, 22.662], [5.499, 8.779, 20.082], [9.216, 3.369, 22.46], [0.467, 4.785, 22.942], [4.289, 5.864, 19.164], [2.531, 4.705, 18.832], [2.217, 0.647, 22.66], [9.133, 8.878, 20.287], [3.966, 8.66, 24.428], [5.679, 10.098, 16.635], [7.464, 3.412, 24.415], [2.232, 8.814, 20.172], [3.927, 10.005, 20.739], [9.218, 2.118, 24.044], [2.217, 8.621, 22.472], [3.964, 3.415, 24.413], [0.469, 10.033, 22.956], [5.793, 0.407, 14.72], [7.522, 4.556, 20.834], [9.389, 6.616, 14.794], [2.315, 8.777, 16.824], [3.828, 7.465, 20.327], [7.47, 4.785, 22.946], [0.467, 6.219, 24.473], [4.471, 1.663, 17.113], [3.968, 0.976, 24.472], [5.715, 3.375, 22.458], [5.715, 8.622, 22.472], [0.441, 9.528, 20.842], [0.434, 2.154, 20.091], [0.468, 0.975, 24.474], [0.47, 3.414, 24.413], [6.098, 7.016, 19.292], [2.218, 7.366, 24.052], [2.462, 2.295, 18.532], [7.473, 6.219, 24.476], [9.217, 0.642, 22.665], [5.72, 0.647, 22.662], [0.508, 4.58, 20.825], [7.914, 6.013, 16.977], [4.208, 2.121, 20.304], [7.338, 9.462, 20.866], [9.219, 5.897, 22.658], [9.216, 8.618, 22.471], [3.968, 6.22, 24.472], [3.826, 0.74, 18.875], [7.466, 10.032, 22.958], [5.718, 2.123, 24.043], [6.091, 0.093, 18.904], [2.138, 3.334, 20.298], [4.377, 9.171, 18.223], [1.94, 7.132, 15.91], [2.218, 2.124, 24.042], [4.128, 4.618, 20.82], [2.216, 5.899, 22.657], [8.98, 7.118, 19.471], [2.102, 10.266, 18.714], [3.49, 3.536, 17.249], [7.468, 0.974, 24.478], [9.219, 7.365, 24.052], [0.468, 8.66, 24.428], [5.72, 7.368, 24.053], [4.24, 5.432, 17.148], [7.463, 8.659, 24.429], [2.175, 3.365, 15.912], [1.677, 7.75, 18.632], [7.434, 2.637, 14.527], [5.846, 4.404, 18.839], [0.431, 5.854, 17.674], [9.209, 9.073, 14.866], [8.276, 6.331, 12.33], [0.941, 4.865, 14.203], [9.338, 4.169, 15.648], [7.134, 5.299, 14.527], [0.229, 1.43, 17.511], [3.067, 1.186, 14.455], [5.04, 6.917, 15.102], [0.963, 10.001, 16.031], [9.115, 4.249, 18.701], [6.863, 8.719, 16.222], [6.264, 8.585, 13.227]]}, "run_times": ["melt and quench of 2 cells with the learned potential PET-MAD, 64 runs (160 atoms): 2,282 to 7,462 s each on 4 vCPUs (AMD EPYC, Intel Xeon).", "r²SCAN relaxation, 126 runs (160 atoms): 100 to 864 s each on 16 vCPUs (AMD EPYC, Intel Xeon).", "HSE06 single point, 4 runs (160 atoms): 441 to 710 s each on 16 vCPUs (AMD EPYC, Intel Xeon)."]}